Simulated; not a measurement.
{"formula": "NiCr3O6", "space_group": "R3", "property": "altermagnetism and spin splitting", "method": {"name": "r²SCAN+U (U = 2.4 eV on Ni and 1 eV on Cr)", "program": "dft", "known_error": "Its classing of a given order agreed with a second analysis for all 137 antiferromagnets in our tests, so it is as sure as the calculated order and structure."}, "notes": ["These values belong to the calculated collinear order, which may well not be the real one, and another order would have others.", "The remaining notes are on the crystal's structure and ground state.", "In our tests on oxides, the gap in r²SCAN with a U missed measured ones by 0.5 eV on average, and was about as often too wide as too narrow.", "r²SCAN+U can choose the wrong magnetic order, or give one to a crystal that really has none."], "values": {"is_altermagnet": false, "largest_spin_moment_within_a_sphere_μB": 2.36}, "structure": {"cell": {"a": 4.963, "c": 13.532}, "sites": [["Ni", "3a", 0, 0, 0], ["Cr", "3a", 0, 0, 0.1998], ["Cr", "3a", 0, 0, 0.5057], ["Cr", "3a", 0, 0, 0.7035], ["O", "9b", 0.0028, 0.6844, 0.1069], ["O", "9b", 0.0428, 0.3634, 0.2695]], "relaxed_in": "r²SCAN+U (U = 2.4 eV on Ni and 1 eV on Cr)", "starting_structure": "a calculated one from the Open Quantum Materials Database"}, "ground_state": {"method": "r²SCAN+U", "program": "dft", "energy_above_hull_meV_per_atom": 28, "magnetic_order": "antiferromagnetic"}, "notes_on_the_results": {"notes": ["In the calculated order, spins are opposed in all of the Cr2–Cr3 pairs at 2.68 Å and in none of the Cr1–Ni pairs at 2.70 Å. An element's sites are numbered as they come in the structure. The real crystal's pattern can be another.", "It isn't an altermagnet, since a translation takes one spin's atoms to the other's, which makes the two spins' bands the same at every k-point. None of the orders that were searched is one."]}}